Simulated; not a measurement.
{"formula": "Bi3O2F5", "space_group": "Pnma", "property": "spin–orbit splittings at the band edges", "method": {"name": "r²SCAN with spin–orbit coupling", "program": "dft", "known_error": "In our tests on 11 semiconductors with no atom heavier than tellurium, r²SCAN's split-off energies were typically 5% under the measured ones (in Carrier and Wei, arXiv:cond-mat/0403409), while its gaps are usually too narrow, and its spin splittings have had only one test against measurement (Sakano et al., arXiv:1205.3005)."}, "notes": ["The bands, and so the gap, were made self-consistent with spin–orbit coupling, with no atom moved.", "The crystal has an inversion, which with time reversal keeps every level twofold, so no band's spins are split.", "Coordinates of k are in the reciprocal axes of the conventional cell.", "The remaining notes are on the crystal's structure and ground state.", "With spin–orbit coupling a gap in r²SCAN is usually too narrow, so it needn't be nearer the real one than the gap without."], "caution": "The crystal's structure or ground state is in some doubt; see the notes after the results.", "values": {"r²SCAN_gap_without_the_coupling_eV": 3.86, "r²SCAN_gap_with_the_coupling_eV": 3.45, "valence_top_at": "near k = (0.38, 0, 0)", "conduction_bottom_at": "Γ", "valence_spin_splitting_meV": 0, "valence_spin_splitting_coefficient_α_eV_Å": 0, "conduction_spin_splitting_meV": 0, "conduction_spin_splitting_coefficient_α_eV_Å": 0}, "structure": {"cell": {"a": 5.547, "b": 17.622, "c": 6.014}, "sites": [["Bi", "4c", 0.2422, 0.25, 0.0405], ["Bi", "8d", 0.1965, 0.5989, 0.964], ["O", "8d", 0.0171, 0.1706, 0.2641], ["F", "4c", 0.323, 0.25, 0.5875], ["F", "8d", 0.0752, 0.02, 0.2132], ["F", "8d", 0.1566, 0.1268, 0.8487]], "relaxed_in": "r²SCAN", "starting_structure": "a calculated one from the Materials Project"}, "ground_state": {"method": "r²SCAN", "program": "dft", "energy_above_hull_meV_per_atom": 16, "magnetic_order": "none"}, "notes_on_the_results": {"notes": ["Without the coupling, neither edge is a threefold level that lies clear of the other bands, so no split-off energy is given.", "The remaining notes are on the crystal's structure and ground state.", "Learned potentials relaxed some other structures of this formula and put them higher, and DFT didn't calculate them, so one may still be lower.", "The ground state's band edges weren't searched for again with spin–orbit coupling, so its gap with that may be too wide.", "Without spin–orbit coupling, a wide gap in r²SCAN of an oxide of Bi is typically within about 10% of the measured edge of absorption."]}, "run_times": {"this_property": ["r²SCAN+SOC single point with band energies (40 atoms, 18 k-points, with a search for the band edges over many further k-points): 52 s on 16 vCPUs (AMD EPYC)."]}}